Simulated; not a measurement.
{"formula": "Ba2SmCu3O7", "space_group": "Pmmm", "property": "relaxed structure and formation energy", "method": {"name": "r²SCAN", "program": "our DFT code", "known_error": "On compounds of trivalent lanthanides with 4f in the core in our tests, it missed measured volumes by 1.5% and five formation enthalpies by 0.1 eV per atom on average. Its competing phases and elements may have used one too. Put on one zero, their energies agreed within 0.13 meV per atom in nine of ten, but about one magnetic run in fifty ended in another state."}, "notes": ["The hull is built from a list of measured and predicted phases of these elements, in the same method. Most of those were relaxed by a learned potential and then loosely by DFT, which in a few left the potential's cell as it was.", "The states at the Fermi level are averaged over about 0.1 eV.", "A label such as Cu1 counts that element's sites, in the structure's order.", "The formation energy is relative to bcc Ba, rhombohedral Sm, fcc Cu and O₂ molecules.", "Our list of phases has no other structure of this formula, so none was compared.", "Sm is calculated as trivalent, with its 4f electrons held in the core, so their moment and levels are left out. Its PAW file is pslibrary's, regenerated with an added f projector that was set by agreement with VASP.", "Holding 4f in the core leaves false steps in formation energy from one lanthanide to the next. In our tests against measurement, and relative to La₂O₃, the sesquioxides in plain r²SCAN are bound too weakly by 0.4 eV for each Pr, 0.25 for Nd and 0.1 for Sm, and too strongly by up to 0.1 for Tb to Er and 0.2 for Tm. Gd's and Lu's, with 4f in the valence, are 0.15 and 0.2 too weak on that scale. The steps are smaller in alloys. The energy above the hull mostly cancels these steps. A frozen 4f shell overstates the lanthanides' contraction.", "Without a U, r²SCAN can turn an insulating oxide or halide with moments into a metal.", "r²SCAN can give a metal moments that are too large, or that the real one lacks, and can choose the wrong order."], "values": {"formation_energy_eV_per_atom": -2.041, "energy_above_hull_meV_per_atom": 3, "band_gap_eV": 0.0, "states_at_fermi_level_per_eV_per_atom": 0.21, "unenhanced_sommerfeld_coefficient_mJ_per_K2_per_mol_of_atoms": 0.49, "density_g_per_cm3": 6.91, "volume_Å3_per_atom": 13.44, "magnetic_order_without_4f_moments": "antiferromagnetic", "kind_of_order_is_decided_in_this_method": true, "net_moment_without_4f_moments_μB_per_formula_unit": 0.0, "dimensions_of_bonding": 3, "is_polar": false, "nearest_neighbours_Å": {"Cu–O": 1.85, "Sm–O": 2.43, "Ba–O": 2.75}, "neighbours": {"Ba": "10 O at 2.75 to 2.97 Å", "Sm": "8 O (4 at 2.43 and 4 at 2.45 Å) [SmO₈ cube]", "Cu1": "4 O (2 at 1.85 and 2 at 1.94 Å) [CuO₄ square]", "Cu2": "5 O (2 at 1.94, 2 at 1.96 and 1 at 2.25 Å) [CuO₅ square pyramid]", "O1": "2 Cu at 1.94 Å (180° apart) and 4 Ba at 2.86 Å", "O2 and O3": "2 Cu at 1.94 to 1.96 Å (165° apart), 2 Sm at 2.43 to 2.45 Å and 2 Ba at 2.96 to 2.97 Å", "O4": "2 Cu at 1.85 and 2.25 Å (180° apart) and 4 Ba at 2.75 Å"}, "shortest_distances_of_other_pairs_Å": {"Sm–Cu": 3.24, "Ba–Cu": 3.38, "Cu–Cu": 3.49, "Ba–Sm": 3.73, "Ba–Ba": 3.85, "Sm–Sm": 3.85}, "lowest_mixture_of_other_formulas": [{"formula": "Ba2SmCu4O8", "space_group": "Cmmm", "share_of_atoms": 0.641, "formation_energy_eV_per_atom": -1.886, "structure_is_from": "the Materials Project"}, {"formula": "BaSm2CuO5", "space_group": "Pnma", "share_of_atoms": 0.154, "formation_energy_eV_per_atom": -2.918, "structure_is_from": "the Materials Project"}, {"formula": "Ba4Cu2O7", "space_group": "P2_1/c", "share_of_atoms": 0.111, "formation_energy_eV_per_atom": -2.115, "structure_is_by_analogy": true}, {"formula": "Ba2Cu3O6", "space_group": "P2/m", "share_of_atoms": 0.094, "formation_energy_eV_per_atom": -1.609, "structure_is_from": "Alexandria"}], "energy_above_that_mixture_meV_per_atom": 3}, "measured": ["Measured at an unlisted temperature: a = 3.850 Å, b = 3.906 Å and c = 11.734 Å (Physica C (Amsterdam) 324, 161, 1999; COD 1521995). The relaxed volume is 1.0% smaller. In the measured cell, the relaxed fractional coordinates put every atom within 0.19 Å of its measured place. One Sm atom's 8 nearest O in the measured crystal lie at a mean of 2.55 Å, and in the relaxed one the same atoms lie at a mean of 2.44 Å. Either the calculation or the measurement may be at fault, since published coordinates are often much less sure than the cell.", "Measured: volume 13.57 Å³/atom (diffraction)."], "structure": {"cell": {"a": 3.85, "b": 3.886, "c": 11.681}, "sites": [["Ba", "2q", 0, 0, 0.3191], ["Sm", "1a", 0, 0, 0], ["Cu", "1h", 0.5, 0.5, 0.5], ["Cu", "2t", 0.5, 0.5, 0.1494], ["O", "1d", 0.5, 0, 0.5], ["O", "2r", 0, 0.5, 0.1271], ["O", "2s", 0.5, 0, 0.1269], ["O", "2t", 0.5, 0.5, 0.342]], "relaxed_in": "r²SCAN", "before_relaxation": {"source": "a measured one from the Crystallography Open Database", "space_group": "Pmmm", "cell": {"a": 3.85, "b": 3.906, "c": 11.734}, "sites": [["Ba", "2q", 0, 0, 0.3176], ["Sm", "1a", 0, 0, 0], ["Cu", "1h", 0.5, 0.5, 0.5], ["Cu", "2t", 0.5, 0.5, 0.15], ["O", "1d", 0.5, 0, 0.5], ["O", "2r", 0, 0.5, 0.139], ["O", "2s", 0.5, 0, 0.143], ["O", "2t", 0.5, 0.5, 0.334]]}}, "notes_on_the_results": {"notes": ["DFT reaches this structure both by itself and after a learned potential has taken the relaxation's first steps. No distortion of lower symmetry was looked for, except any that an order of spins or orbitals brings, so the crystal may be unstable against one.", "Through its 10 O, Ba shares faces with 4 Ba, 1 Sm and 4 Cu, edges with 1 Ba and 4 Cu, and corners with 6 Ba and 4 Sm. Through its 8 O, Sm shares faces with 2 Ba, edges with 4 Sm and 8 Cu, and corners with 8 Ba. Through its 4 O, Cu1 shares edges with 8 Ba, and corners with 4 Cu (Cu–O–Cu 180°). Through its 5 O, Cu2 shares faces with 4 Ba, edges with 4 Sm, and corners with 5 Cu (Cu–O–Cu 165 to 180°).", "The relaxed crystal is itself among the listed phases, one from the Materials Project, and the Materials Project or the COD lists a sample in its space group."]}, "run_times": {"relaxation_and_ground_state": ["Our DFT code, r²SCAN single point, 12 runs (13 atoms): from 15 s (144 k-points, light settings) to 64 s (144 k-points, spin-polarised, light settings) on 4 vCPUs, summing to 7.0 min.", "Our DFT code, r²SCAN single point, 21 runs: from 13 s (13 atoms, 486 k-points) to 41 s (13 atoms, 486 k-points, spin-polarised) on 16 vCPUs (AMD EPYC), summing to 8.9 min.", "Our DFT code, r²SCAN relaxation, 8 runs (spin-polarised): from 15 s (13 atoms, 100 k-points, 6 steps) to 40 s (26 atoms, 135 k-points, 5 steps) on 16 vCPUs (AMD EPYC), summing to 3.9 min.", "Our DFT code, r²SCAN single point with band energies (26 atoms, 243 k-points, bands at 110 k-points, spin-polarised): 68 s on 16 vCPUs (AMD EPYC).", "Together these used 4.2 vCPU-hours."]}}